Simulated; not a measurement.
{"material": "amorphous ScTaO₄ on Si", "family": "amorphous insulators on silicon, germanium and other cubic channels", "design": {"channel": "Si", "host": "Sc", "guest": "Ta", "share": 0.5, "nitrogen": 0}, "what": "one cell of amorphous ScTaO₄", "formula": "Sc17Ta17O68", "method": "Quenched from the melt with the learned potential PET-MAD, which also gave the vibrations, and relaxed with its cell in r²SCAN (our DFT code). The gap with vibrations is from one snapshot, so its difference from the gap at rest is noisy. A gap is at Γ. It passes over one filled level for every 20 anions, and up to as many empty ones that are spread over fewer than ten atoms. The optical permittivity is from r²SCAN in VASP.", "check_against_measurements": {"summary": "This method failed its check, against internal photoemission from one group on 12 channels and photoemission from seven groups on silicon. Between channels, a change in the insulator's conduction edge over the channel's valence edge was 0.68 eV off (root mean square), where 0.5 was allowed and predicting no change gives 0.70. A change of insulator was 0.69 eV off for electrons, against 0.64, and 0.87 for holes, against 0.92. Without silica, both were about twice as far off as predicting no change. Against internal photoemission, the conduction edges of insulators other than silica lay 0.5 eV too low on silicon, on average, and 0.5 eV too high on germanium. Barriers for holes were 0.7 eV too high on average, and Al₂O₃'s and HfO₂'s on silicon 0.9 to 2.3 eV too high. Nine of the alloy channels weren't compared, SiGe among them. The channel's gap, which the barrier for electrons subtracts, is unchecked, as are the density, the permittivity and the bonds.", "properties": {}}, "caveats": ["By our own rule, a cell is partly crystallised if its cations' strongest Bragg peak is over half a perfect crystal's. Glassy ones have 0.15 to 0.4 of it, and some lie between.", "The hybrid's gaps of these glasses can miss those of real films by about 2 eV either way. Silica's is 9.9 eV against a measured 8.9 (Afanas'ev and Stesmans, 2000)."], "quench_ps": 14.1, "partly_crystallised": false, "density_g_cm3": 5.504, "optical_permittivity_zz": 3.745, "gap_ev": {"r2scan": 4.109, "hse06": 5.204, "dielectric_dependent_pbe0": 6.135, "dielectric_dependent_pbe0_with_vibrations": 5.966}, "cations": {"Sc": {"anions_around": 5.588, "median_bond_angstrom": 2.089}, "Ta": {"anions_around": 5.235, "median_bond_angstrom": 1.957}}, "largest_force_left_ev_angstrom": 0.029, "structure_from_learned_potential": {"lattice_angstrom": [[11.367, 0.0, 0.0], [0.0, 11.367, 0.0], [0.0, 0.0, 11.367]], "sites_fractional": [["O", 0.0973, 0.3115, 0.0047], ["O", 0.8806, 0.3393, 0.3819], ["O", 0.5333, 0.8657, 0.1737], ["O", 0.1623, 0.8134, 0.9066], ["Ta", 0.4558, 0.1431, 0.4845], ["O", 0.69, 0.8814, 0.7731], ["O", 0.3065, 0.1515, 0.5537], ["O", 0.04, 0.5679, 0.0269], ["O", 0.9287, 0.8453, 0.8327], ["Ta", 0.1249, 0.922, 0.0447], ["Sc", 0.6815, 0.4106, 0.0986], ["Sc", 0.3599, 0.4316, 0.5354], ["O", 0.0221, 0.2405, 0.583], ["O", 0.7295, 0.4036, 0.9303], ["Sc", 0.0481, 0.0518, 0.3297], ["O", 0.836, 0.4903, 0.1649], ["O", 0.1004, 0.6337, 0.7717], ["Sc", 0.3006, 0.9389, 0.2808], ["Ta", 0.6371, 0.7253, 0.1391], ["O", 0.686, 0.1526, 0.8365], ["O", 0.4506, 0.9952, 0.4072], ["O", 0.4967, 0.0591, 0.0161], ["O", 0.1451, 0.6642, 0.2381], ["O", 0.6125, 0.7193, 0.3119], ["Sc", 0.5895, 0.8994, 0.353], ["O", 0.3651, 0.0506, 0.7429], ["Sc", 0.9523, 0.6237, 0.523], ["Ta", 0.6596, 0.5611, 0.6164], ["O", 0.9212, 0.5993, 0.3501], ["O", 0.6972, 0.4012, 0.6801], ["O", 0.3801, 0.5442, 0.2969], ["O", 0.9435, 0.4033, 0.7896], ["O", 0.6663, 0.029, 0.2701], ["O", 0.8666, 0.6213, 0.8926], ["Ta", 0.101, 0.8695, 0.5411], ["Sc", 0.6125, 0.2475, 0.7068], ["O", 0.4178, 0.8632, 0.8641], ["Sc", 0.7985, 0.011, 0.8522], ["Ta", 0.808, 0.4705, 0.3275], ["Ta", 0.3397, 0.2056, 0.7252], ["Ta", 0.769, 0.8569, 0.6209], ["O", 0.6387, 0.5891, 0.7871], ["Sc", 0.0548, 0.3629, 0.4058], ["O", 0.2538, 0.4562, 0.6841], ["O", 0.828, 0.0167, 0.6594], ["Ta", 0.2547, 0.6505, 0.355], ["Ta", 0.4565, 0.9049, 0.0209], ["Sc", 0.9649, 0.643, 0.1731], ["Ta", 0.2817, 0.2587, 0.3], ["O", 0.1897, 0.9462, 0.4295], ["O", 0.5814, 0.7761, 0.9825], ["O", 0.0437, 0.4782, 0.5452], ["O", 0.4398, 0.2706, 0.3773], ["O", 0.01, 0.7895, 0.0588], ["O", 0.2918, 0.6061, 0.523], ["O", 0.1844, 0.2406, 0.7751], ["O", 0.5928, 0.1343, 0.571], ["O", 0.4666, 0.2493, 0.8284], ["O", 0.7092, 0.9044, 0.4821], ["O", 0.2872, 0.3463, 0.1648], ["O", 0.1296, 0.9458, 0.2133], ["O", 0.6371, 0.7334, 0.6178], ["Ta", 0.2515, 0.6305, 0.689], ["Sc", 0.257, 0.9211, 0.7955], ["O", 0.5168, 0.5217, 0.5285], ["Ta", 0.8068, 0.4887, 0.8155], ["O", 0.1093, 0.991, 0.6798], ["O", 0.9084, 0.0889, 0.2403], ["O", 0.7131, 0.2289, 0.1039], ["O", 0.0789, 0.438, 0.2385], ["O", 0.7243, 0.5575, 0.4537], ["O", 0.9508, 0.1279, 0.807], ["O", 0.2117, 0.0316, 0.9327], ["O", 0.5182, 0.3516, 0.0569], ["O", 0.4478, 0.2992, 0.6183], ["O", 0.2201, 0.8035, 0.6503], ["O", 0.012, 0.0359, 0.022], ["O", 0.5743, 0.5725, 0.1255], ["O", 0.7958, 0.7263, 0.1454], ["O", 0.9268, 0.7991, 0.5823], ["Sc", 0.5598, 0.75, 0.7995], ["Ta", 0.9815, 0.0938, 0.6456], ["O", 0.9868, 0.0038, 0.4924], ["O", 0.1066, 0.7202, 0.4637], ["O", 0.1217, 0.209, 0.3328], ["O", 0.7633, 0.9906, 0.0258], ["Sc", 0.0878, 0.161, 0.9198], ["O", 0.309, 0.8909, 0.0968], ["Sc", 0.5739, 0.2072, 0.9683], ["Sc", 0.0809, 0.3808, 0.6888], ["Ta", 0.0069, 0.7217, 0.8958], ["Sc", 0.412, 0.4715, 0.1178], ["O", 0.648, 0.4255, 0.2866], ["O", 0.3468, 0.7789, 0.3438], ["O", 0.8297, 0.5834, 0.6529], ["O", 0.3182, 0.1091, 0.2498], ["Sc", 0.5554, 0.5591, 0.3563], ["O", 0.2378, 0.3763, 0.425], ["O", 0.3907, 0.66, 0.7576], ["Ta", 0.1385, 0.4467, 0.0838], ["Ta", 0.7687, 0.0838, 0.159], ["O", 0.2785, 0.52, 0.0268]]}, "structure_after_r2scan": {"lattice_angstrom": [[11.07, -0.11, 0.001], [-0.11, 11.648, -0.174], [0.001, -0.174, 11.535]], "sites_fractional": [["O", 0.0927, 0.2943, 0.027], ["O", 0.8731, 0.3502, 0.3779], ["O", 0.5251, 0.8571, 0.1716], ["O", 0.1543, 0.8262, 0.8877], ["Ta", 0.4611, 0.1282, 0.4807], ["O", 0.6769, 0.8969, 0.766], ["O", 0.3123, 0.1394, 0.5534], ["O", 0.0359, 0.5394, 0.0509], ["O", 0.908, 0.8499, 0.8076], ["Ta", 0.1232, 0.9237, 0.0356], ["Sc", 0.686, 0.4082, 0.0987], ["Sc", 0.3588, 0.4363, 0.5504], ["O", 0.0191, 0.2429, 0.5852], ["O", 0.7294, 0.4092, 0.9316], ["Sc", 0.0552, 0.0458, 0.327], ["O", 0.8355, 0.4927, 0.167], ["O", 0.088, 0.6504, 0.753], ["Sc", 0.2996, 0.9231, 0.2721], ["Ta", 0.6311, 0.7191, 0.132], ["O", 0.688, 0.1623, 0.8349], ["O", 0.4565, 0.9836, 0.4019], ["O", 0.5027, 0.0577, 0.0238], ["O", 0.1409, 0.6711, 0.2354], ["O", 0.6127, 0.7177, 0.3044], ["Sc", 0.5976, 0.8964, 0.3425], ["O", 0.3736, 0.0535, 0.7411], ["Sc", 0.9482, 0.6229, 0.5217], ["Ta", 0.6664, 0.5641, 0.6263], ["O", 0.9223, 0.6076, 0.3451], ["O", 0.6997, 0.4085, 0.6878], ["O", 0.3782, 0.5425, 0.3032], ["O", 0.9471, 0.4082, 0.795], ["O", 0.6691, 0.0266, 0.2602], ["O", 0.8739, 0.6239, 0.9011], ["Ta", 0.0987, 0.8696, 0.5374], ["Sc", 0.6135, 0.2554, 0.7101], ["O", 0.4203, 0.8692, 0.8627], ["Sc", 0.7934, 0.0235, 0.8453], ["Ta", 0.8072, 0.481, 0.3273], ["Ta", 0.3421, 0.2037, 0.7227], ["Ta", 0.766, 0.8636, 0.6214], ["O", 0.6415, 0.5964, 0.792], ["Sc", 0.0514, 0.3559, 0.4158], ["O", 0.2473, 0.4728, 0.6897], ["O", 0.8272, 0.0223, 0.6547], ["Ta", 0.2462, 0.6477, 0.3535], ["Ta", 0.4612, 0.9061, 0.0188], ["Sc", 0.9628, 0.6469, 0.164], ["Ta", 0.2819, 0.2473, 0.3138], ["O", 0.1852, 0.9315, 0.418], ["O", 0.5833, 0.7796, 0.9794], ["O", 0.0388, 0.4782, 0.5464], ["O", 0.4495, 0.2486, 0.3762], ["O", 0.0106, 0.7846, 0.0381], ["O", 0.2923, 0.6041, 0.5203], ["O", 0.1858, 0.2436, 0.7739], ["O", 0.5936, 0.1393, 0.5768], ["O", 0.4677, 0.2496, 0.8305], ["O", 0.7017, 0.9023, 0.4848], ["O", 0.2949, 0.3283, 0.181], ["O", 0.1234, 0.9371, 0.2024], ["O", 0.6451, 0.7318, 0.6237], ["Ta", 0.2482, 0.6427, 0.6781], ["Sc", 0.2624, 0.9287, 0.788], ["O", 0.5216, 0.5216, 0.5366], ["Ta", 0.8093, 0.4921, 0.8213], ["O", 0.1131, 0.9924, 0.6732], ["O", 0.915, 0.0844, 0.234], ["O", 0.7208, 0.2306, 0.1044], ["O", 0.0994, 0.4369, 0.2664], ["O", 0.7356, 0.565, 0.4644], ["O", 0.9557, 0.1264, 0.8035], ["O", 0.2162, 0.0337, 0.931], ["O", 0.5209, 0.3429, 0.0619], ["O", 0.4422, 0.3054, 0.6258], ["O", 0.2245, 0.8115, 0.6422], ["O", 0.0086, 0.0328, 0.0139], ["O", 0.5732, 0.5693, 0.1083], ["O", 0.7934, 0.7282, 0.1389], ["O", 0.9245, 0.8018, 0.573], ["Sc", 0.5596, 0.7562, 0.7991], ["Ta", 0.9853, 0.0961, 0.6418], ["O", 0.9899, 0.006, 0.4909], ["O", 0.1073, 0.7152, 0.467], ["O", 0.1126, 0.2063, 0.3413], ["O", 0.7607, 0.9995, 0.0157], ["Sc", 0.0915, 0.1595, 0.9212], ["O", 0.3064, 0.89, 0.0874], ["Sc", 0.5723, 0.2046, 0.9691], ["Sc", 0.0807, 0.3849, 0.6878], ["Ta", 0.9964, 0.7391, 0.8714], ["Sc", 0.4168, 0.4587, 0.134], ["O", 0.6378, 0.4463, 0.2866], ["O", 0.3454, 0.7713, 0.3448], ["O", 0.8389, 0.5849, 0.6637], ["O", 0.2994, 0.0933, 0.2708], ["Sc", 0.5514, 0.5715, 0.3705], ["O", 0.2446, 0.3563, 0.4448], ["O", 0.3916, 0.6721, 0.7475], ["Ta", 0.1374, 0.4301, 0.1056], ["Ta", 0.7727, 0.0864, 0.1524], ["O", 0.2786, 0.5013, 0.0477]]}, "run_times": ["r²SCAN and HSE06 on the channel's crystal in our DFT code (8 atoms): 26 s on 16 vCPUs (Intel Xeon).", "melt, quench and vibrations of the glass with PET-MAD, 6 runs (102 atoms): 1,487 to 1,581 s each on 4 vCPUs (AMD EPYC).", "r²SCAN relaxation of the glass in our DFT code, 6 runs (102 atoms): 207 to 460 s each on 16 vCPUs (AMD EPYC).", "levels of the glass in our DFT code, once with HSE06 and twice with dielectric-dependent PBE0, 6 runs (102 atoms): 228 to 411 s each on 16 vCPUs (AMD EPYC).", "melt and quench of the insulator on the channel with PET-MAD, 10 runs (218 atoms): 449 to 1,263 s each on 16 vCPUs (AMD EPYC, Intel Xeon).", "r²SCAN relaxation of the stack in our DFT code, 10 runs (218 atoms): 136 to 573 s each on 16 vCPUs (AMD EPYC, Intel Xeon)."]}